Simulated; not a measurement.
{"formula": "Ba2SrSi6O12N2", "space_group": "P-3", "property": "electronic permittivity and Born charges", "method": {"name": "HSE06 perturbation theory, with the ions held, on the structure from r²SCAN", "program": "dft", "known_error": "In our tests of HSE06 on 19 crystals without moments, the electronic permittivity was typically 2% from the measured one, and at worst 35% too low."}, "notes": ["The indices and the reflectance, at normal incidence, hold well below the gap and above the vibrations, and the polarisability is by Clausius and Mossotti's relation. A single permittivity is a mean over directions, and the single index and the reflectance follow from the mean electronic permittivity. The principal indices are listed lowest first, and the birefringence is their spread.", "Tensors have x along a and y in the plane of a and b, and a Born tensor is that of the atom at its site's listed position, with a row for each direction of the field. An element's sites are numbered in the structure's order.", "The structure's stability wasn't tested in HSE06.", "The remaining notes are on the crystal's structure and ground state.", "The gap in r²SCAN is typically 20 to 30% too narrow, by our tests."], "structure": {"cell": {"a": 7.452, "c": 6.468}, "sites": [["Ba", "2d", "1/3", "2/3", 0.1065], ["Sr", "1a", 0, 0, 0], ["Si", "6g", 0.172, 0.4029, 0.6171], ["O", "6g", 0.0203, 0.324, 0.412], ["O", "6g", 0.0579, 0.3436, 0.8343], ["N", "2d", "1/3", "2/3", 0.5844]], "relaxed_in": "r²SCAN", "starting_structure": "a calculated one from the Open Quantum Materials Database"}, "values": {"electronic_permittivity": 2.86, "refractive_index": 1.69, "principal_refractive_indices": [1.692, 1.692, 1.692], "birefringence": 0.001, "reflectance_below_the_gap": 0.066, "electronic_polarisability_Å3_per_formula_unit": 28.4, "electronic_permittivity_tensor": [[2.86, 0, 0], [0, 2.86, 0], [0, 0, 2.86]], "born_charges_e": [{"site": "Ba", "mean": 2.67, "tensor": [[2.57, -0.03, 0], [0.03, 2.57, 0], [0, 0, 2.86]]}, {"site": "Sr", "mean": 2.57, "tensor": [[2.7, 0.1, 0], [-0.1, 2.7, 0], [0, 0, 2.3]]}, {"site": "Si", "mean": 3.13, "tensor": [[3.3, 0.05, 0.13], [0.05, 3.15, 0.13], [-0.23, 0.03, 2.94]]}, {"site": "O1", "mean": -1.88, "tensor": [[-2.24, -0.67, -0.6], [-0.65, -1.73, -0.36], [-0.42, -0.32, -1.67]]}, {"site": "O2", "mean": -1.83, "tensor": [[-1.68, -0.11, 0.15], [-0.13, -1.76, 0.15], [0.21, 0.2, -2.05]]}, {"site": "N", "mean": -2.22, "tensor": [[-2.49, 0.01, 0], [-0.01, -2.49, 0], [0, 0, -1.67]]}]}, "ground_state": {"method": "r²SCAN", "program": "dft", "energy_above_hull_meV_per_atom": 0, "magnetic_order": "none"}, "run_times": {"this_property": ["HSE06 single point (23 atoms, 9 k-points): 13 s on 16 vCPUs (AMD EPYC).", "HSE06 DFPT permittivity and Born charges with their ground state (23 atoms, 9 k-points, further k-points of its own for the field's response): 44 s on 16 vCPUs (AMD EPYC).", "Together these used 15 vCPU-minutes."]}}